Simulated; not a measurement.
{"formula": "Mo2O4(P2O7)", "space_group": "Pnma", "property": "point defect", "of": {"defect": "Cl on O's site", "site": ["O", "4c", 0.046, 0.25, 0.0758]}, "method": {"name": "HSE06 supercell at one k-point, with the atoms held where r²SCAN left them after a search in PBEsol, and corrected for its size", "program": "VASP 6.6.1, with our DFT code for the band gap and the permittivities, and pydefect 0.10.1 for the correction"}, "notes": ["The remaining notes are on the crystal's structure and ground state.", "A real form can lie above another if it is made at high pressure or temperature. DFT can also misrank two forms, as r²SCAN puts rutile above anatase, and hcp Co above bcc.", "In a wide-gap oxide of Ti, V, Nb, Ta, Mo or W, the gap in r²SCAN is typically 0 to 15% below the measured edge of absorption, by our tests."], "caution": "Some of these results are doubtful; see the notes after them.", "values": {"stable_charges": null, "transition_levels": null}, "structure": {"cell": {"a": 12.681, "b": 6.315, "c": 10.621}, "sites": [["Mo", "4c", -0.0005, 0.25, 0.2231], ["Mo", "4c", 0.2498, 0.25, 0.4778], ["P", "4c", 0.0306, 0.25, 0.6883], ["P", "4c", 0.3436, 0.25, 0.9861], ["O", "4c", 0.046, 0.25, 0.0758], ["O", "4c", 0.107, 0.25, 0.5806], ["O", "4c", 0.112, 0.25, 0.3145], ["O", "4c", 0.3299, 0.25, 0.6019], ["O", "4c", 0.3363, 0.25, 0.3516], ["O", "4c", 0.4101, 0.25, 0.1006], ["O", "4c", 0.414, 0.25, 0.8633], ["O", "8d", 0.037, 0.0547, 0.7719], ["O", "8d", 0.2265, 0.5558, 0.4703]], "relaxed_in": "r²SCAN", "starting_structure": "a measured one from the Crystallography Open Database"}, "ground_state": {"method": "r²SCAN", "program": "our DFT code", "energy_above_hull_meV_per_atom": 17, "magnetic_order": "none"}, "notes_on_the_results": {"notes": ["Charges from +1 to −1 were calculated, in a supercell of 120 atoms whose images lie 12.4 Å apart. There, at one mean-value k-point, away from Γ, VASP relaxed eleven defect structures with PBEsol, and then, with r²SCAN, the best at each charge that the defect held. A relaxation stops, often at its first step in the second functional, once it is predicted to gain under 4 meV more in the first or 8 meV in the second, and that gain is counted. One that runs out of steps may have up to 50 meV left. The size correction (after Kumagai and Oba) uses a static permittivity of 5.9 to 10.5 by axis. Of three sites it is on the one that is lowest at a charge of +1, by 1.64 and 2.54 eV in PBEsol. Its other charges were started only there, and on another site its levels may differ. Of the nine sites that O has, only three were calculated.", "VASP then ran HSE06 on three of the defect's structures and on the perfect cell, with the atoms held. Those are the states that were stable in r²SCAN or might become so, and the hybrid hasn't tested any other charge. The valence-band top is the perfect cell's highest level, moved by r²SCAN's step from its k-point to the true top, and the gap of 4.2 eV is HSE06's by our DFT code.", "Its levels in HSE06 aren't settled, since not every run finished soundly.", "Counting from the valence-band top, the study from r²SCAN's energies, in the same gap, has (+1/0) at 2.69 eV.", "These further numbers aren't settled. By HSE06's own states, at +1 and 0, (+1/0) lies 1.82 eV below the conduction-band bottom.", "The remaining notes are on the crystal's structure and ground state.", "The crystal lies 17 meV per atom above another structure of this formula, one built by analogy with a form of W₂P₂O₁₁, in space group Pnma too but with its atoms arranged differently."], "on_the_method": {"known_error": "Twenty donors' levels were 0.13 eV from measured ones on average, but the eight deeper than 0.1 eV were 0.3 off and the worst 1.2."}}, "run_times": {"this_property": ["Our DFT code, r²SCAN single point (60 atoms, 12 k-points): 30 s on 4 vCPUs (AMD EPYC).", "Our DFT code, HSE06 single point with band energies (60 atoms, 12 k-points, bands at 2 k-points): 5.6 min on 32 vCPUs (AMD EPYC).", "Our DFT code, r²SCAN single point with band energies (60 atoms, 45 k-points, bands at 4 k-points): 19 s on 16 vCPUs (AMD EPYC).", "Our DFT code, r²SCAN DFPT Γ-point phonons, permittivity and Born charges with their ground state (60 atoms, 12 k-points, further k-points of its own for the field's response): 3.7 min on 16 vCPUs (AMD EPYC).", "pydefect, finite-size charge corrections, 12 runs: 3 s each on 4 vCPUs (AMD EPYC), summing to 36 s.", "Its runs, timed or not, include those on the perfect crystal, and the semilocal search for the defect's structures."]}}